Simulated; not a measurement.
{"formula": "Nb5Ag", "space_group": "Cmmm", "property": "Bader charges", "method": {"name": "r²SCAN, with Bader's analysis of the density", "program": "our DFT code", "known_error": "In our tests on over 100 crystals, our DFT code's and VASP's mean charges of an element differed by 0.01 e in the median, and by about 0.3 e at most, in perchlorates, where our DFT code's match a calculation with all the electrons."}, "notes": ["Sites are numbered by element in the order of the structure's list, and are given only where an element's atoms differ by 0.05 e or more.", "A Bader charge is not an oxidation state: in a salt it's usually smaller, and in an alloy it also counts how the atoms share the space.", "Our own script averages the atoms' charges, and gives any maximum of the density on a bond between two like atoms of a non-metal or metalloid to those atoms.", "Electrons between the atoms, as in an electride, count as an atom's unless the density has a maximum there."], "values": {"mean_charges_e": {"Nb": 0.2, "Ag": -1.02}, "charges_of_unlike_sites_e": {"Nb1": 0.41, "Nb2": 0.27, "Nb3": 0.03}, "mean_basin_volumes_Å3": {"Nb": 17.4, "Ag": 19.9}}, "structure": {"cell": {"a": 4.683, "b": 13.54, "c": 3.377}, "sites": [["Nb", "2a", 0, 0, 0], ["Nb", "4i", 0, 0.3266, 0], ["Nb", "4j", 0, 0.1627, 0.5], ["Ag", "2c", 0.5, 0, 0.5]], "relaxed_in": "r²SCAN", "starting_structure": "a calculated one from the Alexandria database"}, "ground_state": {"method": "r²SCAN", "program": "our DFT code", "energy_above_hull_meV_per_atom": 125, "magnetic_order": "none"}, "run_times": {"this_property": ["Our DFT code, r²SCAN single point with Bader charges (6 atoms, 864 k-points): 43 s on 4 vCPUs (Intel Xeon)."]}}